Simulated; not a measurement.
{"subject": "Diffusion of one Ga adatom on Cu(100)", "series": ["Adatoms on Cu(100), in which the adatom changes", "Ga adatoms on metals' fcc (100) faces, in which the substrate's metal changes"], "substrate": "The cell has Cu₈₀ and one adatom, in 10.07 × 10.07 Å at 90°, and is 22.6 Å high. It was cut from the fcc crystal (a = 3.561 Å in r²SCAN+rVV10), with close-packed rows along x, and its lowest 32 atoms are held. The clean slab was relaxed in each semilocal method, also from one random shake, which found nothing lower by over 0.02 eV. No other reconstruction was tried, whatever the real face does.", "method": {"r²SCAN+rVV10": "Plane-wave PAW in the DFT code, with a cutoff of 450 eV (the middle of a smooth one), 3 × 3 k-points centred on Γ, Gaussian smearing of 0.15 eV extrapolated to zero, and a dipole correction. Sites and saddles were run without spin, unless a test of each found a lower magnetic state. Each site and saddle is converged to 0.03 eV/Å on DFT's own forces, and each saddle's DFT curvature along its path is negative or nearly zero, unless a doubt says otherwise. Forces had an SCF tolerance of 1e-6 eV an atom, which is looser than the default. Each energy had the default, and the program's search for lower electronic states.", "PBEsol": "Converged in the same way at its own lattice constant (+0.1%), with a cutoff of 420 eV. Its points began at r²SCAN+rVV10's, and it had no search of its own for other sites or paths.", "RPBE": "Converged in the same way at its own lattice constant (+3.2%), with a cutoff of 420 eV. Its points began at r²SCAN+rVV10's, and it had no search of its own for other sites or paths.", "search": "The learned potential PET-MAD-S v1.6.0, corrected to this case's 16 r²SCAN+rVV10 points, proposed the structures. From 5 unlike places it found 1 site and traced 1 path between sites, and 2 exchanges with one surface atom, of which DFT followed the lowest if it came within about 0.6 eV of the hops. Every energy here is DFT's, but which sites a saddle joins, and the stability of each point in other directions, rest on that corrected potential.", "left_out": "The energies have no zero-point or thermal part, and no spin–orbit coupling. The cell is neutral, and the surface has no defects but those named."}, "known_errors": ["Against 87 measured barriers on flat faces, mostly of metals, r²SCAN+rVV10's median error is 26% (0.08 eV), more often too high than too low, which misses our mark of 20%. Between cases that share an adatom or a substrate and differ by over 0.1 eV, it has the right order in 169 of 186 pairs, with a mean error of 47% of the mean difference. The measurements have errors too, and those of different laboratories sometimes differ severalfold. On the 67 that all three have, the median errors are 25% in r²SCAN+rVV10, 26% in PBEsol and 19% in RPBE.", "Against 26 measured adsorption energies of metal atoms, nearly all on metals, r²SCAN+rVV10's median error is 26% (0.53 eV; always guessing the measured median gives 15%), and it binds too strongly in 21. That misses our mark of 10%.", "A harder search from other starts, begun on another potential, was made for 24 random cases of this sort. It changed none of 31 barriers by over 0.03 eV, and 2 more had a value in only one of the searches. Rearranged structures are only met by chance, and it met one over 0.1 eV below the usual search's lowest in 1 of those cases. In one its lowest site was 1.6 eV (20%) higher.", "In 15 random cases on flat metals, two more layers with a finer k-mesh and more vacuum changed barriers by a mean of 0.01 eV (2% of their mean size) and at most 0.03 eV, and adsorption energies by a mean of 0.04 eV (1% or less of their mean size) and at most 0.14 eV. In 1 case the larger cell gave no barrier. In one more the two cells' lowest sites were unlike structures, 2.8 eV apart.", "In 11 random cases on flat metals, a wider cell changed barriers by a mean of 0.01 eV (3% of their mean size) and at most 0.07 eV, and adsorption energies by a mean of 0.04 eV (1% of their mean size) and at most 0.11 eV. In one more the two cells' lowest sites were unlike structures, 1.1 eV apart."], "meanings": "An adsorption energy is from the clean slab and the free atom, and is negative where the atom binds. A barrier for hopping is the highest saddle on the lowest route that was found from the adatom's lowest site to a copy of it, less that site's energy. A structure counts as rearranged, and not as a site, if an atom of the slab has left its place, or if the adatom lies over 2 Å below where it would touch the slab from above (by covalent radii). In an exchange the adatom takes a surface atom's place, and that atom becomes the adatom. Its barrier also counts from the lowest site.", "energies_eV": {"barrier for hopping, in the easiest direction": {"r²SCAN+rVV10": 0.465, "PBEsol": 0.454, "RPBE": 0.323}, "barrier for exchange with a surface atom": {"r²SCAN+rVV10": 0.797, "PBEsol": 0.8, "RPBE": 0.651}, "adsorption energy": {"r²SCAN+rVV10": -3.416, "PBEsol": -3.463, "RPBE": -2.573}}, "agreement_between_methods": ["The barrier for hopping spans 0.142 eV among these 3 methods, or 34% of their mean size.", "The adsorption energy spans 0.890 eV among these 3 methods, or 28% of their mean size.", "Of the easiest hop and exchange, the easiest hop is lower in r²SCAN+rVV10, PBEsol and RPBE.", "They agree on the sign of each energy that more than one of them gives."], "rates_per_second": {"about": "At 25, 100, 250 and 400 °C, for crossing one copy of that saddle from the site that its barrier counts from, by transition-state theory with no tunnelling or recrossing. Every method takes r²SCAN+rVV10's prefactors, which treat the adatom alone, on a held slab, as a quantum harmonic oscillator. The prefactors haven't been checked against measurements, and an error of 0.1 eV in a barrier changes a rate 49-fold at 25 °C and 5.6-fold at 400 °C.", "hopping, in the easiest direction": {"prefactor": "4.3e12, 4.3e12, 4.3e12, 4.3e12 (from vibrations of 3.4, 3.4 and 4.4 THz at the site, and 2.7 and 4.6 THz across the saddle)", "r²SCAN+rVV10": "6.0e4, 2.3e6, 1.4e8, 1.4e9", "PBEsol": "9.2e4, 3.2e6, 1.8e8, 1.7e9", "RPBE": "1.5e7, 1.9e8, 3.3e9, 1.6e10", "fastest_over_slowest": "2.5e2, 83, 23, 12"}, "exchange with a surface atom": {"prefactor": "4.3e12, 4.3e12, 4.3e12, 4.3e12 (assumed to be that for hopping in the easiest direction, so these rates may be tenfold off or more)", "r²SCAN+rVV10": "1.5e-1, 7.4e1, 9.0e4, 4.6e6", "PBEsol": "1.3e-1, 6.8e1, 8.4e4, 4.4e6", "RPBE": "4.3e1, 7.0e3, 2.3e6, 5.7e7", "fastest_over_slowest": "3.3e2, 1.0e2, 27, 13"}}, "routes_in_r²SCAN+rVV10": {"barrier for hopping, in the easiest direction": "Routes of this height span the whole plane. On the corrected potential one of them has 1 move, of 2.5 Å, and advances by (0.0, 2.5) Å.", "barrier for exchange with a surface atom": "On the corrected potential the Cu atom that is pushed out ends 3.6 Å from where the adatom was."}, "sites_and_saddles_in_r²SCAN+rVV10": {"lowest site": {"place": "a fourfold hollow", "nearest_neighbours_A": "1 Cu at 2.42, 3 Cu at 2.43", "height_over_the_clean_slab's_outermost_atom_A": 1.63, "most_displaced_atom_of_the_slab": "Cu, by 0.06 Å", "adatom's_Bader_charge_e": 0.22, "adatom's_Hirshfeld_moment_muB": 0.0, "change_in_the_work_function_eV": -0.03, "atoms_around_the_adatom_A": "Ga 0.00 0.00 0.00; Cu -1.29 -1.29 -1.59; Cu -1.29 1.29 -1.59; Cu 1.29 -1.29 -1.59; Cu 1.29 1.29 -1.59; Cu 0.00 0.00 -3.37; Cu -2.51 0.00 -3.35; Cu 0.00 -2.51 -3.35; Cu 2.51 0.00 -3.35; Cu 0.00 2.51 -3.35"}, "saddle of the hop": {"energy_over_the_lowest_site_eV": 0.465, "place": "a bridge", "nearest_neighbours_A": "2 Cu at 2.36", "height_over_the_clean_slab's_outermost_atom_A": 1.95, "most_displaced_atom_of_the_slab": "Cu, by 0.05 Å", "adatom's_Bader_charge_e": 0.28, "adatom's_Hirshfeld_moment_muB": 0.0, "change_in_the_work_function_eV": -0.14, "adatom's_rough_share_of_the_motion_along_the_path": 0.96, "atoms_around_the_adatom_A": "Ga 0.00 0.00 0.00; Cu -1.30 0.00 -1.98; Cu 1.30 0.00 -1.98; Cu -1.26 2.49 -1.92; Cu 1.26 2.49 -1.92; Cu -1.26 -2.50 -1.93; Cu 1.26 -2.50 -1.93; Cu 0.00 1.26 -3.70; Cu 0.00 -1.26 -3.70"}, "saddle of the exchange": {"energy_over_the_lowest_site_eV": 0.797, "nearest_neighbours_A": "1 Cu at 2.32, 1 Cu at 2.34, 1 Cu at 2.35, 1 Cu at 2.55", "height_over_the_clean_slab's_outermost_atom_A": 1.13, "most_displaced_atom_of_the_slab": "Cu, by 1.57 Å, with its neighbours 2 Cu at 2.30, 1 Ga at 2.32, 1 Cu at 2.52, 1 Cu at 2.72 Å", "adatom's_Bader_charge_e": 0.23, "adatom's_Hirshfeld_moment_muB": 0.0, "change_in_the_work_function_eV": 0.04, "adatom's_rough_share_of_the_motion_along_the_path": 0.41, "atoms_around_the_adatom_A": "Ga 0.00 0.00 0.00; Cu -1.64 -1.64 -0.08; Cu -0.93 1.84 -1.12; Cu 1.84 -0.93 -1.12; Cu 1.63 1.63 -1.08; Cu 0.40 0.40 -2.82; Cu -2.08 0.48 -2.84; Cu 0.48 -2.08 -2.84; Cu -0.69 -3.44 -1.14; Cu -3.44 -0.69 -1.14; Cu -2.00 -2.00 -2.75; Cu -3.39 1.77 -1.14; Cu 1.77 -3.39 -1.14; Cu 2.93 0.44 -2.87; Cu 0.44 2.93 -2.87"}, "end of the exchange": {"nearest_neighbours_A": "1 Cu at 2.38, 2 Cu at 2.49, 1 Cu at 2.56, 4 Cu at 2.60, 1 Cu at 2.69", "height_over_the_clean_slab's_outermost_atom_A": 0.18, "most_displaced_atom_of_the_slab": "Cu, by 2.43 Å, with its neighbours 1 Ga at 2.38, 1 Cu at 2.39, 2 Cu at 2.40 Å", "place": "in the place of the atom that it pushed out", "adatom's_Bader_charge_e": 0.23, "adatom's_Hirshfeld_moment_muB": 0.0, "change_in_the_work_function_eV": -0.13, "atoms_around_the_adatom_A": "Ga 0.00 0.00 0.00; Cu -1.34 -1.34 1.44; Cu -0.05 2.49 -0.17; Cu 2.49 -0.05 -0.17; Cu 1.21 1.20 -1.90; Cu -1.31 1.19 -1.90; Cu 1.19 -1.31 -1.90; Cu -2.60 -0.05 -0.14; Cu -0.04 -2.60 -0.14; Cu -1.32 -1.32 -1.94; Cu 2.47 2.47 -0.17; Cu -2.57 2.46 -0.17; Cu 2.47 -2.58 -0.17; Cu -2.60 -2.60 -0.15; Cu -0.05 -0.05 -3.70"}}, "clean_surface": {"work_function_eV": {"r²SCAN+rVV10": 4.6, "PBEsol": 4.63, "RPBE": 4.31}, "top_layer's_d_band_centre_from_the_Fermi_level_eV": {"r²SCAN+rVV10": {"Cu": -2.51}}}, "free_atom": {"moment_muB": {"r²SCAN+rVV10": 1.0, "PBEsol": 1.0, "RPBE": 1.0}}, "run_times": ["r²SCAN+rVV10 relaxation of a bulk metal in the DFT code (1 atoms): 8 s on 8 vCPUs (AMD EPYC).", "r²SCAN+rVV10 relaxation of a clean slab (80 atoms): 375 s on 16 vCPUs (AMD EPYC).", "search for sites and paths on the learned potential PET-MAD-S v1.6.0 (81 atoms): 149 s on 8 vCPUs (AMD EPYC).", "r²SCAN+rVV10 single points that steer the search in the DFT code, 4 runs (81 atoms): 11 to 16 s each on one H100.", "search for sites and paths on the learned potential PET-MAD-S v1.6.0, corrected to the DFT points so far, 2 runs (81 atoms): 177 to 325 s each on 8 vCPUs (AMD EPYC, Intel Xeon).", "r²SCAN+rVV10 points that settle a minimum, and its search for lower states, in the DFT code, 2 runs (81 atoms): 37 s each on one H100.", "r²SCAN+rVV10 points that settle a saddle, and its search for lower states, in the DFT code, 2 runs (81 atoms): 39 to 49 s each on one H100.", "r²SCAN+rVV10 single point of a clean slab, with the search for lower states, in the DFT code (80 atoms): 395 s on 16 vCPUs (AMD EPYC).", "r²SCAN+rVV10 states of a free atom in the DFT code (1 atoms): 423 s on 8 vCPUs (Intel Xeon).", "r²SCAN+rVV10 single points for the adatom's vibrations in the DFT code, 2 runs (81 atoms): 32 to 33 s each on one H100.", "PBEsol relaxation of a bulk metal in the DFT code (1 atoms): 7 s on 8 vCPUs (AMD EPYC).", "PBEsol relaxation of a clean slab, 2 runs (80 atoms): 21 to 191 s each on 16 vCPUs (AMD EPYC).", "PBEsol single point of a clean slab, with the search for lower states, in the DFT code (80 atoms): 195 s on 16 vCPUs (AMD EPYC).", "PBEsol states of a free atom in the DFT code (1 atoms): 41 s on 8 vCPUs (AMD EPYC).", "PBEsol points that settle a minimum, and its search for lower states, in the DFT code (81 atoms): 32 s on one H100.", "PBEsol points that settle a saddle, and its search for lower states, in the DFT code, 2 runs (81 atoms): 34 to 36 s each on one H100.", "RPBE relaxation of a bulk metal in the DFT code (1 atoms): 6 s on 8 vCPUs (AMD EPYC).", "RPBE relaxation of a clean slab, 2 runs (80 atoms): 19 to 221 s each on 16 vCPUs (AMD EPYC).", "RPBE single point of a clean slab, with the search for lower states, in the DFT code (80 atoms): 235 s on 16 vCPUs (AMD EPYC).", "RPBE states of a free atom in the DFT code (1 atoms): 42 s on 8 vCPUs (AMD EPYC).", "RPBE points that settle a minimum, and its search for lower states, in the DFT code (81 atoms): 35 s on one H100.", "RPBE points that settle a saddle, and its search for lower states, in the DFT code, 2 runs (81 atoms): 33 to 39 s each on one H100."]}